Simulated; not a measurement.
{"formula": "Co7Ga3", "space_group": "C2/m", "property": "magnetic ground state among collinear orders", "method": {"name": "r²SCAN", "program": "dft", "known_error": "On metals of V to Ni other than oxides and halides in our tests, it told rightly whether a magnet has a net moment or is an antiferromagnet in 82 of 96, made strong magnets' net moments 14% too large on average, and gave moments to 13 of 22 that have no magnetic order. Its competing phases and elements may have used any of our builds. Put on one zero, their energies agreed within 0.13 meV per atom in nine of ten, but about one magnetic run in fifty ended in another state."}, "notes": ["The moments are spins alone, and a site's is that within a sphere whose radius is about 0.4 of its atom's shortest bond.", "A label such as Co1 counts that element's sites, in the structure's order.", "Moments that are too large can reverse the polarisation's sign, as they do in iron.", "r²SCAN puts the magnetic metals Cr, Fe and Co too low in energy beside many of their compounds, so one that has been made can seem unstable, most of all where that element is among its competing phases.", "In our tests r²SCAN made most magnetic metals' net moments too large, a few by over half. A weak moment can be several times too large, and even a large one may not be real."], "caution": "Some of these results are doubtful; see the notes after them.", "values": {"magnetic_order": "ferromagnetic", "kind_of_order_is_decided_in_this_method": true, "net_moment_μB_per_formula_unit": 10.79, "magnetisation_T": 1.09, "site_moments_μB": {"Co1": 1.6, "Co2": 1.38, "Co3": 1.43, "Co4": 2.19, "Ga1": -0.04, "Ga2": -0.04}, "spin_polarisation_at_fermi_level_percent": -32, "list_of_orders": [{"order": "parallel spins", "energy_meV_per_magnetic_atom": 0}, {"order": "spins opposed in none of the Co3–Co4 pairs at 2.43 Å, 1/3 of the Co2–Co4 pairs at 2.46 Å, none of the Co1–Co4 pairs at 2.46 Å and none of the Co3–Co4 pairs at 2.48 Å", "energy_meV_per_magnetic_atom": 41}, {"order": "spins opposed in none of the Co3–Co4 pairs at 2.43 Å, none of the Co2–Co4 pairs at 2.46 Å, none of the Co1–Co4 pairs at 2.46 Å and all of the Co3–Co4 pairs at 2.48 Å", "energy_meV_per_magnetic_atom": 53}, {"order": "spins opposed in all of the Co3–Co4 pairs at 2.43 Å, none of the Co2–Co4 pairs at 2.46 Å, none of the Co1–Co4 pairs at 2.46 Å and none of the Co3–Co4 pairs at 2.48 Å", "energy_meV_per_magnetic_atom": 79}]}, "structure": {"cell": {"a": 13.355, "b": 4.021, "c": 4.935, "beta": 119.31}, "sites": [["Co", "2a", 0, 0, 0], ["Co", "4i", 0.2001, 0, 0.5972], ["Co", "4i", 0.4024, 0, 0.1991], ["Co", "4i", 0.4003, 0, 0.6997], ["Ga", "2c", 0, 0, 0.5], ["Ga", "4i", 0.2014, 0, 0.1087]], "relaxed_in": "r²SCAN", "starting_structure": "a calculated one from the Open Quantum Materials Database"}, "ground_state": {"method": "r²SCAN", "program": "dft", "energy_above_hull_meV_per_atom": 4}, "notes_on_the_results": {"notes": ["By their coarse meshes of k-points, the list's energies can be several meV off.", "The polarisation is averaged over about 0.1 eV, and is negative since it favours the minority spin.", "This is the lowest state found from 42 collinear starts. The list's distances and energies, per Co, are from rougher runs with fewer k-points, on the structure relaxed from parallel spins. With the two compared states relaxed and with the full k-points, the best other state lies 35 meV per Co higher. The list leaves out further states, from +74 up."]}}